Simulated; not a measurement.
{"formula": "KBe2NpBr8", "space_group": "R-3", "property": "band gap", "method": {"name": "HSE06, without phonons or spin–orbit coupling", "program": "dft", "known_error": "We have no test on such magnets, and in our tests on four magnetic dioxides of actinides HSE06 missed the measured gap by 0.3 eV on average."}, "notes": ["Spin–orbit coupling, which is left out, splits a partly filled f shell, and may change this gap markedly.", "Coordinates of k are in the reciprocal axes of the conventional cell.", "The remaining notes are on the crystal's structure and ground state.", "A partly filled 5f shell has several states in r²SCAN, and a calculation can end in one that is up to 0.1 eV per atom above the lowest, with another gap and another ranking of the magnetic orders.", "The ground state's moments on neptunium are the spins alone, without the orbital moments that spin–orbit coupling brings. The real moments on neptunium, and their order, may be quite different, or they may vanish.", "r²SCAN puts the filled 5f levels of neptunium too high and the empty ones too low, so the real gap may be much wider than r²SCAN's, as it was by 1.5 to 2 eV in our tests of three dioxides.", "r²SCAN+rVV10 can choose the wrong magnetic order, or give one to a crystal that really has none."], "caution": "The crystal's structure or ground state is in some doubt; see the notes after the results.", "values": {"band_gap_eV": 3.78, "gap_type": "direct", "valence_top_at": "zone-boundary point k = (0.5, 0, 0.5)", "conduction_bottom_at": "zone-boundary point k = (0.5, 0, 0.5)", "least_direct_gap_eV": 3.78, "band_gap_with_spin_orbit_eV": null}, "structure": {"cell": {"a": 6.525, "c": 28.621}, "sites": [["K", "3a", 0, 0, 0], ["Be", "6c", 0, 0, 0.2555], ["Np", "3b", 0, 0, 0.5], ["Br", "6c", 0, 0, 0.3284], ["Br", "18f", 0.0196, 0.328, 0.7724]], "relaxed_in": "r²SCAN+rVV10", "starting_structure": "a calculated one from the Alexandria database"}, "ground_state": {"method": "r²SCAN+rVV10", "program": "dft", "energy_above_hull_meV_per_atom": 63, "band_gap_eV": 1.93, "band_gap_with_spin_orbit_eV": 1.88, "magnetic_order": "ferromagnetic", "kind_of_order_is_decided_in_this_method": false}, "notes_on_the_results": {"notes": ["Both edges belong to the majority spin.", "The valence bands are as high at a point near k = (0.46, −0.12, 1), to within 0.01 eV.", "The conduction bands are as low at the zone-boundary point k = (0, 0.5, 1), to within 0.01 eV.", "HSE06 with spin–orbit coupling isn't set up here for magnets. The change that the coupling makes in r²SCAN+rVV10 would leave a gap of 3.73 eV, but what it does to this partly filled shell there needn't hold in HSE06.", "The remaining notes are on the crystal's structure and ground state.", "The magnetic order is undecided, since the lowest states are too close to rank with confidence."]}, "run_times": {"this_property": ["HSE06 single point with band energies, 2 runs (12 atoms, 25 k-points, bands at 5 k-points, spin-polarised): 3.5 to 5.1 min each on 16 vCPUs (Intel Xeon).", "PBEsol+U single point, 2 runs (12 atoms, 16 k-points, spin-polarised): 13 to 29 s each on 4 vCPUs (Intel Xeon).", "PBEsol+U search for the lowest filling of the orbitals (12 atoms, 16 k-points, spin-polarised, light settings): 46 s on 4 vCPUs (Intel Xeon).", "Together these used 2.4 vCPU-hours."]}}